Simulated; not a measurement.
{"material": "amorphous Si₆₅Al₃₀Y₅ oxynitride with 55% N", "nominal_atomic_percent": {"Al": 12.34, "N": 32.38, "O": 26.49, "Si": 26.73, "Y": 2.06}, "how_its_cells_were_made": "The learned potential PET-MAD-S 1.6 cooled 6 melts of about 100 atoms (starting temperature 3700 to 4200 K) at 82 to 93 K/ps, with its pressure corrected to DFT's, to 45% of their starting temperature, and then to 300 K in a few ps. VASP, in r²SCAN+rVV10 without spin, then relaxed each glass's atoms and volume at 0 K. Springs kept the hot anions from pairing. So fast a quench leaves more disorder than a real glass has, and the composition may really crystallise or unmix.", "cell": "Number 2 of 6. One cell's values scatter about the glass's.", "atoms_in_the_cell": {"Al": 12, "N": 32, "O": 27, "Si": 27, "Y": 2}, "structure": {"method": "A learned potential's quench, last relaxed in r²SCAN+rVV10 by our DFT code.", "cubic_cell_side_angstrom": 10.472, "positions_angstrom": {"Al": [[7.01, 1.67, 9.89], [3.32, 8.34, 9.95], [6.41, 3.28, 4.21], [3.78, 3.17, 5.47], [0.25, 4.43, 1.17], [8.86, 3.14, 8.13], [3.87, 5.11, 8.44], [6.9, 9.04, 6.87], [1.08, 2.82, 4.44], [4.35, 8.81, 5.18], [2.33, 10.47, 1.4], [9.63, 5.13, 5.3]], "N": [[0.48, 0.13, 1.62], [5.61, 10.01, 5.92], [4.68, 3.14, 7.08], [5.24, 1.29, 9.28], [9.6, 2.57, 1.36], [6.54, 8.53, 1.88], [5.68, 5.92, 3.06], [4.8, 2.13, 4.27], [9.49, 6.63, 4.13], [2.46, 4.69, 7.34], [6.07, 4.65, 5.39], [2.4, 3.05, 3.23], [3.39, 5.07, 4.62], [6.23, 6.01, 0.24], [3.95, 1.93, 1.25], [9.55, 7.44, 9.26], [4.03, 9.67, 0.8], [8.49, 4.81, 8.99], [6.55, 0.59, 0.8], [10.06, 7.71, 1.58], [3.71, 4.71, 1.59], [5.85, 5.19, 8.35], [6.76, 8.08, 8.66], [0.17, 3.07, 8.02], [6.98, 3.35, 0.23], [1.12, 5.45, 2.57], [10.11, 1.83, 3.97], [9.37, 6.27, 6.69], [8.49, 9.61, 7.7], [2.64, 1.75, 8.17], [8.68, 10.32, 2.49], [10.37, 8.9, 5.8]], "O": [[2.11, 2.51, 5.84], [6.08, 0.2, 3.29], [4.85, 7.14, 5.63], [1.73, 6.94, 5.97], [4.16, 7.27, 1.19], [8.87, 3.6, 5.44], [0.84, 4.56, 5.17], [2.83, 0.42, 3.06], [1.98, 0.35, 10.14], [8.9, 4.99, 1.51], [7.42, 3.34, 2.88], [7.28, 3.07, 7.39], [3.21, 9.33, 8.47], [4.12, 6.86, 9.08], [0.68, 10.42, 7.98], [1.66, 7.99, 10.37], [1.61, 3.28, 0.51], [2.71, 9.32, 5.61], [8.93, 9.55, 10.42], [9.42, 1.09, 6.35], [7.66, 8.11, 5.54], [7.25, 1.74, 4.96], [1.33, 8.03, 3.66], [3.85, 3.68, 9.57], [8.6, 1.72, 9.18], [0.51, 5.59, 10.32], [4.25, 8.59, 3.45]], "Si": [[9.26, 6.09, 8.33], [4.92, 0.7, 0.39], [6.98, 4.71, 9.77], [9.84, 1.19, 2.42], [3.23, 3.37, 0.63], [2.23, 0.11, 8.55], [1.46, 8.42, 5.26], [8.91, 2.01, 5.14], [8.38, 8.71, 9.11], [4.22, 2.27, 8.44], [7.04, 10.14, 2.09], [9.71, 9.43, 1.42], [5.07, 5.87, 4.66], [3.57, 1.83, 2.97], [0.34, 6.92, 3.0], [5.89, 0.72, 4.78], [6.11, 4.07, 7.0], [8.16, 3.5, 1.47], [5.81, 6.81, 9.17], [2.62, 4.72, 2.97], [4.97, 5.86, 1.52], [0.29, 7.17, 0.01], [2.13, 5.42, 5.85], [9.18, 7.62, 5.58], [4.84, 8.59, 1.98], [1.69, 3.04, 7.44], [9.89, 10.12, 6.95]], "Y": [[0.19, 1.68, 9.93], [7.73, 6.74, 2.43]]}}, "density": {"method": "The volume that VASP's r²SCAN+rVV10 gave after the learned potential's quench.", "known_error": "It was 4% from the measured density (root mean square) in 45 oxide glasses and dense films.", "g_per_cm3": 3.09}, "thermal_conductivity": {"method": "Calculated by the harmonic theory of Allen and Feldman, in r²SCAN+rVV10 without spin, by our plane-wave PAW DFT code. That relaxed the cell's atoms again at its volume, to 0.003 eV/Å, and found its force constants by perturbation theory, at 500 eV and Γ. They were interpolated to 4×4×4 wavevectors, with the long-ranged forces of the Born charges. A mode's diffusivity sums its couplings to the others by the heat flux, and we gave that sum's delta function a Gaussian's standard deviation of 1.6 meV, which is four spacings of the lower half of the modes. The modes have Bose–Einstein statistics, and the structure is frozen at every temperature. Anharmonicity, the long free paths of sound waves, any electrons' heat and a film's interfaces are left out.", "known_error": "It usually reads low, and it failed its check on films. For about 55 bulk oxide glasses at room temperature, it gave a median 0.8 of the measured value, and 0.65 to 1.1 for eight in ten. About a quarter of those were measured as diffusivities, which we multiplied by our own heat capacities. For 19 oxide and nitride films the median was 0.8 too, but that range was 0.5 to 1.6, and it predicted the changes between one laboratory's films no better than assuming none. In–Zn and In–Ga–Zn oxides read 0.45 to 0.75, and no oxide of Hf or Zr could be checked. Other temperatures are nearly unchecked, and the cold values can be much lower still, as Si₃N₄'s was at 100 K.", "at_300_k_w_per_m_k": 1.21, "along_x_y_and_z_at_300_k_w_per_m_k": [1.25, 1.17, 1.21], "by_temperature_w_per_m_k": {"100 K": 0.467, "150 K": 0.735, "200 K": 0.94, "250 K": 1.09, "300 K": 1.21, "400 K": 1.36, "500 K": 1.46, "600 K": 1.52}}, "dielectric_response": {"method": "Perturbation theory in r²SCAN+rVV10 by our DFT code, on a shifted 2×2×2 mesh, with the ions' part from the harmonic modes at Γ. One soft mode can dominate that part in a cell.", "known_error": "These weren't themselves checked against measurements. In 356 oxide cells both constants were a median 2% above those of a method in VASP, whose static constant erred by about 25% against measured oxides. That one was 1.6 to 1.8 times too high for five of nine films with much La or Zr, and only 0.4 to 0.6 of the four highest measured constants, those of Nb₂O₅, SrTa₂O₆, LaLuO₃ and a bismuth borate.", "electronic_dielectric_constant": 3.47, "static_dielectric_constant": 9.42, "mean_born_charges_e": {"Al": 2.86, "N": -2.33, "O": -1.97, "Si": 3.18, "Y": 3.66}}, "run_times": ["r²SCAN+rVV10 relaxation, perturbation theory with a field and Allen–Feldman sums in our DFT code (100 atoms): 352 s on 16 vCPUs (AMD EPYC)."]}